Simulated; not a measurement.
{"formula": "CaNi2(P2O7)2", "space_group": "P1", "property": "electric field gradients and quadrupole couplings", "method": {"name": "r²SCAN+U (U = 2.4 eV on Ni)", "program": "our DFT code", "known_error": "In our tests on 74 crystals, none a known magnet or with a U, 83 quadrupole couplings lay typically 10% from the measured ones, but small ones can be far off, and in four salts with nearly degenerate d orbitals Fe's Mössbauer splittings were mostly 1.6 to 3 times too large."}, "notes": ["The gradients are for atoms at rest. Vzz is the tensor's principal value of largest size. A coupling is the size of eQVzz/h, for the isotope's tabulated quadrupole moment Q (Stone, IAEA, INDC(NDS)-0833, 2021). A site's number counts its element's sites in the structure's order.", "The gradients are those of the magnetic state, whose order, uneven filling of the orbitals or slight distortion can give a site a gradient or an asymmetry that the structure's symmetry forbids. Where it makes a site's atoms differ, the largest is given. An NQR line leaves out the hyperfine field of that order, which would split it.", "The remaining notes are on the crystal's structure and ground state.", "In our tests on oxides, the gap in r²SCAN with a U missed measured ones by 0.5 eV on average, and was about as often too wide as too narrow.", "r²SCAN+U can choose the wrong magnetic order, or give one to a crystal that really has none."], "caution": "Some of these results are doubtful; see the notes after them.", "structure": {"cell": {"a": 6.425, "b": 6.437, "c": 6.544, "alpha": 67.09, "beta": 84.11, "gamma": 88.51}, "sites": [["Ca", "1a", -0.0119, -0.0012, -0.0087], ["Ni", "1a", 0.452, 0.971, 0.6439], ["Ni", "1a", 0.7405, 0.5503, 0.8487], ["P", "1a", 0.2318, 0.5103, 0.9634], ["P", "1a", 0.474, 0.0913, 0.1132], ["P", "1a", 0.7164, 0.4312, 0.3804], ["P", "1a", 0.9575, 0.0028, 0.5176], ["O", "1a", 0.002, 0.8919, 0.3572], ["O", "1a", 0.0542, 0.4479, 0.8618], ["O", "1a", 0.1385, 0.0213, 0.6416], ["O", "1a", 0.1497, 0.6483, 0.097], ["O", "1a", 0.3148, 0.2811, 0.1354], ["O", "1a", 0.3778, 0.0001, 0.9594], ["O", "1a", 0.4234, 0.6307, 0.8067], ["O", "1a", 0.49, 0.93, 0.3478], ["O", "1a", 0.511, 0.3007, 0.4856], ["O", "1a", 0.681, 0.2121, 0.9964], ["O", "1a", 0.7174, 0.6003, 0.1445], ["O", "1a", 0.7603, 0.5254, 0.5518], ["O", "1a", 0.7707, 0.9002, 0.6986], ["O", "1a", 0.8928, 0.2568, 0.372]], "relaxed_in": "r²SCAN+U (U = 2.4 eV on Ni)", "starting_structure": "a calculated one from the Alexandria database"}, "values": {"sites": {"Ca": {"Vzz_1e21_V_per_m2": 5.16, "asymmetry": 0.38, "isotope": "43Ca", "quadrupole_coupling_size_MHz": 5.09, "highest_NQR_line_MHz": 1.08}, "Ni1": {"Vzz_1e21_V_per_m2": 3.17, "asymmetry": 0.5, "isotope": "61Ni", "quadrupole_coupling_size_MHz": 12.4, "highest_NQR_line_MHz": 6.46}, "Ni2": {"Vzz_1e21_V_per_m2": 1.97, "asymmetry": 0.61, "isotope": "61Ni", "quadrupole_coupling_size_MHz": 7.73, "highest_NQR_line_MHz": 4.1}, "P1": {"Vzz_1e21_V_per_m2": 4.91, "asymmetry": 0.45}, "P2": {"Vzz_1e21_V_per_m2": 6.55, "asymmetry": 0.62}, "P3": {"Vzz_1e21_V_per_m2": -4.84, "asymmetry": 0.98}, "P4": {"Vzz_1e21_V_per_m2": 6.22, "asymmetry": 0.69}, "O1": {"Vzz_1e21_V_per_m2": 7.28, "asymmetry": 0.44, "Vzz_axis": "towards a neighbouring P", "isotope": "17O", "quadrupole_coupling_size_MHz": 4.51, "highest_NQR_line_MHz": 1.31}, "O2": {"Vzz_1e21_V_per_m2": 7.33, "asymmetry": 0.73, "Vzz_axis": "towards a neighbouring P", "isotope": "17O", "quadrupole_coupling_size_MHz": 4.54, "highest_NQR_line_MHz": 1.26}, "O3": {"Vzz_1e21_V_per_m2": 9.06, "asymmetry": 0.25, "Vzz_axis": "towards a neighbouring P", "isotope": "17O", "quadrupole_coupling_size_MHz": 5.61, "highest_NQR_line_MHz": 1.66}, "O4": {"Vzz_1e21_V_per_m2": -10.6, "asymmetry": 0.46, "Vzz_axis": "at 85° to its shortest bond (to P)", "isotope": "17O", "quadrupole_coupling_size_MHz": 6.55, "highest_NQR_line_MHz": 1.89}, "O5": {"Vzz_1e21_V_per_m2": 13.2, "asymmetry": 0.37, "Vzz_axis": "at 23° to its shortest bond (to P)", "isotope": "17O", "quadrupole_coupling_size_MHz": 8.16, "highest_NQR_line_MHz": 2.39}, "O6": {"Vzz_1e21_V_per_m2": 7.18, "asymmetry": 0.98, "isotope": "17O", "quadrupole_coupling_size_MHz": 4.44, "highest_NQR_line_MHz": 1.18}, "O7": {"Vzz_1e21_V_per_m2": 7.65, "asymmetry": 0.25, "Vzz_axis": "towards a neighbouring P", "isotope": "17O", "quadrupole_coupling_size_MHz": 4.73, "highest_NQR_line_MHz": 1.4}, "O8": {"Vzz_1e21_V_per_m2": 8.88, "asymmetry": 0.3, "Vzz_axis": "at 16° to its shortest bond (to P)", "isotope": "17O", "quadrupole_coupling_size_MHz": 5.5, "highest_NQR_line_MHz": 1.62}, "O9": {"Vzz_1e21_V_per_m2": -9.64, "asymmetry": 0.37, "Vzz_axis": "at 80° to its shortest bond (to P)", "isotope": "17O", "quadrupole_coupling_size_MHz": 5.97, "highest_NQR_line_MHz": 1.74}, "O10": {"Vzz_1e21_V_per_m2": 7.88, "asymmetry": 0.38, "Vzz_axis": "towards a neighbouring P", "isotope": "17O", "quadrupole_coupling_size_MHz": 4.88, "highest_NQR_line_MHz": 1.43}, "O11": {"Vzz_1e21_V_per_m2": 8.22, "asymmetry": 0.72, "Vzz_axis": "towards a neighbouring P", "isotope": "17O", "quadrupole_coupling_size_MHz": 5.09, "highest_NQR_line_MHz": 1.41}, "O12": {"Vzz_1e21_V_per_m2": -13.0, "asymmetry": 0.24, "Vzz_axis": "at 89° to its shortest bond (to P)", "isotope": "17O", "quadrupole_coupling_size_MHz": 8.02, "highest_NQR_line_MHz": 2.38}, "O13": {"Vzz_1e21_V_per_m2": 7.91, "asymmetry": 0.58, "Vzz_axis": "towards a neighbouring P", "isotope": "17O", "quadrupole_coupling_size_MHz": 4.9, "highest_NQR_line_MHz": 1.39}, "O14": {"Vzz_1e21_V_per_m2": 13.7, "asymmetry": 0.28, "Vzz_axis": "at 21° to its shortest bond (to P)", "isotope": "17O", "quadrupole_coupling_size_MHz": 8.51, "highest_NQR_line_MHz": 2.51}}}, "ground_state": {"method": "r²SCAN+U", "program": "our DFT code", "energy_above_hull_meV_per_atom": 109, "magnetic_order": "antiferromagnetic"}, "notes_on_the_results": {"notes": ["By Löwdin's projections, O12's p orbital along the axis of Vzz holds 1.84 electrons, and the two across it 1.54 each on average; O14's p orbital along the axis of Vzz holds 1.48 electrons, and the two across it 1.81 each on average; O5's p orbital along the axis of Vzz holds 1.48 electrons, and the two across it 1.80 each on average. These counts move charge from anions to cations, so they compare only between sites with like neighbours, and to about 0.03 electron. In our tests such counts followed large changes of a gradient, but not always those of about 10%.", "The gradient at Ni1 and Ni2 is less sure than the known error says. In our repeats of gradients over 0.3 × 10²¹ V/m² that passed our other checks, our DFT code's and VASP's sizes differed by over a quarter at 17 of 48 sites of Ni and 12 of 44 of Ir, against 4% of all others.", "Where the asymmetry is near 1, Vzz's sign and axis say little.", "The remaining notes are on the crystal's structure and ground state.", "The electrons with a U may settle in several states, and this is the lowest that a search found in this cell."]}, "run_times": {"this_property": ["Our DFT code, r²SCAN+U single point with electric field gradients (42 atoms, 90 k-points, spin-polarised): 96 s on 16 vCPUs (AMD EPYC).", "Our DFT code, r²SCAN+U single point (42 atoms, 90 k-points, spin-polarised): 2.5 min on 16 vCPUs (AMD EPYC).", "Together these used 66 vCPU-minutes."]}}